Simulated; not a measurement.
{"formula": "BaCaMgAsP", "space_group": "Cmc2_1", "property": "point defect", "of": {"defect": "As vacancy"}, "method": {"name": "r²SCAN+rVV10 supercell at one k-point, searched from several starting structures in PBEsol, corrected for its size, and set against HSE06's band edges", "program": "VASP 6.6.1, with our DFT code for the band edges and the permittivity, and pydefect 0.10.1 for the correction", "known_error": "Seven anion vacancies' levels were 0.6 eV from measured ones on average; formation energies were 0.5 eV off for Schottky and Frenkel pairs, nearly all in halides, and a like calculation of neutral oxygen vacancies was 0.8 eV off."}, "notes": ["Charges from +3 to +1 were calculated, in a supercell of 50 atoms whose images lie 11.3 Å apart. There, at one mean-value k-point, away from Γ, VASP relaxed six defect structures with PBEsol, and then, with r²SCAN+rVV10, the best at each charge that the defect held. A relaxation stops, often at its first step in the second functional, once it is predicted to gain under 4 meV more in the first or 8 meV in the second, and that gain is counted. One that runs out of steps may have up to 50 meV left. The size correction (after Kumagai and Oba) uses a static permittivity of 14.7 to 17.4 by axis."], "caution": "Some of these results are doubtful; see the notes after them.", "values": {"host_band_gap_eV": 1.31, "stable_charges": [2, 1, 0], "further_charges_may_be_stable": true, "transition_levels": [{"charges": "+2/+1", "above_valence_band_eV": 0.49, "below_conduction_band_eV": 0.83}, {"charges": "+1/0", "above_valence_band_eV": 1.29, "below_conduction_band_eV": 0.02, "kind": "shallow donor"}], "formation_energy_with_fermi_level_at_valence_band_top_eV": {"+2": -0.48, "+1": 0.01, "0": 1.3}, "formation_energy_with_fermi_level_in_mid_gap_eV": 0.66, "growth_for_these_energies": {"favours_the_defect": "most", "chemical_potentials_from_elements_at_0_K_eV": {"As": -2.84}, "in_equilibrium_with": ["solid BaCaMgAs₂ from OQMD", "solid Ba₂₀As₁₃ from the Materials Project", "solid Ba₂Mg₁₇ from the Materials Project", "solid BaCa₂As₂ (structure by analogy)"]}, "opposite_growth": {"chemical_potentials_from_elements_at_0_K_eV": {"As": -0.74}, "in_equilibrium_with": ["solid BaCaMgAs₂ from OQMD", "solid BaCaMgP₂ from OQMD", "solid Ba₃P₄ from the Materials Project", "solid CaP from the Materials Project", "solid CaMg₂P₂ (structure by analogy)"], "adds_to_formation_energy_eV": 2.1}, "unpaired_electrons": {"+2": 1, "+1": 0}, "capture_of_a_carrier": {"charge_before": 2, "captures": "electron", "zero_phonon_line_eV": 0.83, "relaxation_energy_eV": 0.28, "mean_phonon_energy_meV": 25, "huang_rhys_factor": 11.1, "classical_barrier_to_nonradiative_capture_eV": 0.27, "emission_peak_if_radiative_eV": 0.55, "emission_width_at_300_K_eV": 0.29}}, "structure": {"cell": {"a": 4.394, "b": 17.381, "c": 7.118}, "sites": [["Ba", "4a", 0, 0.2018, 0], ["Ca", "4a", 0, 0.0287, 0.309], ["Mg", "4a", 0, 0.4066, 0.1412], ["As", "4a", 0, 0.4443, 0.5171], ["P", "4a", 0, 0.1613, 0.5511]], "relaxed_in": "r²SCAN+rVV10", "starting_structure": "a calculated one from the Open Quantum Materials Database"}, "ground_state": {"method": "r²SCAN+rVV10", "program": "our DFT code", "energy_above_hull_meV_per_atom": 4, "magnetic_order": "none"}, "notes_on_the_results": {"notes": ["Aligned by the mean electrostatic potential, HSE06's valence-band top lies 0.21 eV below r²SCAN+rVV10's, and its conduction-band bottom 0.11 eV above r²SCAN+rVV10's, whose gap is 1.00 eV with the supercell's settings. Unless it is said below, a deep level stays put while those edges move, so its depth changes by that edge's shift.", "The level (+1/0) is shallow: no supercell had that charge, and a hydrogen-like model with a calculated band mass of 0.36 free-electron masses binds it by roughly 0.019 eV.", "At a charge of +2, with one unpaired electron, its 2 nearest Mg (at first 2.75 Å away) move about 0.2 Å outwards, and its 4 nearest Ca (at first 3.03 to 3.06 Å away) move about 0.1 Å outwards. At a charge of +1, its 2 nearest Mg (at first 2.75 Å away) move by under 0.05 Å on average, and its 4 nearest Ca (at first 3.03 to 3.06 Å away) move about 0.05 Å outwards.", "These energies put the crystal 4 meV per atom above its competing phases of other formulas, which is within the functional's error, so it is taken as level with them, which narrows the chemical potentials' range or fixes them.", "At a charge of +2 the defect can capture an electron from the conduction-band bottom, which frees 0.83 eV. The atoms then move, by 2.4 amu^½ Å in mass-weighted distance, and give 0.28 eV to phonons, so the emission peaks at 0.55 eV. Of that relaxation, 0.13 eV is the correction for the cell's size, mostly for the ions' polarisation beyond it. The motion and its forces are only those within the cell. By the forces that set off that motion, the phonons' mean energy is 25 meV, and so the Huang–Rhys factor is 11. That makes the band 0.20 eV wide at half its height in the cold, and 0.29 eV at 300 K. The two states' parabolas cross 0.27 eV up, which is the classical barrier to capture without light. Any error in HSE06's gap passes into these energies. Stiff modes rule the phonons' mean energy, so the Huang–Rhys factor is a lower bound. In our tests in GaN, this method's emission peaks were 0.15 to 0.9 eV too low.", "No run was made at a charge of 0, so a deeper state there isn't ruled out. No run was made at a negative charge, since the search stops where PBEsol shows no level of the defect's own for more electrons, so such a state isn't ruled out. No search was made for a distortion that traps its electron on the host's atoms, and one so light is taken to stay free.", "These numbers aren't settled, and are only for information. With the Fermi level at the valence-band top, the formation energy came out at −0.31 eV at a charge of +3.", "With the Fermi level less than 0.24 eV above the valence-band top its energy is below zero, so it would form until it had pushed the Fermi level back.", "The remaining notes are on the crystal's structure and ground state.", "At its size, the gap in r²SCAN+rVV10 is typically 20 to 40% too narrow, by our tests, and can be under half the real one."]}, "run_times": {"this_property": ["Our DFT code, r²SCAN single point, 2 runs (10 atoms): 15 s (40 k-points) and 27 s (162 k-points) on 4 vCPUs (AMD EPYC).", "Our DFT code, r²SCAN single point with band energies, 2 runs (10 atoms, 40 k-points): 12 s (bands at 8 k-points) and 29 s (bands at 63 k-points) on 4 vCPUs (AMD EPYC).", "Our DFT code, HSE06 single point with band energies (10 atoms, 48 k-points, bands at 2 k-points): 2.2 min on 16 vCPUs (Intel Xeon).", "Our DFT code, r²SCAN single point with band energies (10 atoms, 80 k-points, bands at 4 k-points): 15 s on 4 vCPUs (Intel Xeon).", "Our DFT code, r²SCAN DFPT Γ-point phonons, permittivity and Born charges with their ground state (10 atoms, 120 k-points, further k-points of its own for the field's response): 2.9 min on 16 vCPUs (Intel Xeon).", "pydefect, finite-size charge corrections, 11 runs: 2 to 3 s each on 4 vCPUs, summing to 26 s.", "Its runs, timed or not, include those on the perfect crystal, and any on an element, but not those behind its hull of competing phases."]}}